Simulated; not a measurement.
{"formula": "Na2MgTe2", "space_group": "Ibam", "property": "orbital make-up of the electronic states", "method": {"name": "r²SCAN+rVV10, with Löwdin's projections of the states", "program": "our DFT code", "known_error": "In our tests on 61 crystals, our DFT code and VASP agreed within 0.05 eV on a centre and 1 point on a share nine times in ten, but another choice of orbitals often changes a share by 10 to 60% of itself, and typically moves a centre by 0.1 eV, or by 0.3 for an early metal's d and 0.7 for a metal's p."}, "notes": ["Our DFT code projects the states on free atoms' orbitals, made orthogonal by Löwdin's method, and our own script averages over energy, so counts and shares are approximate.", "A shell's centre is the mean energy of the middle 80% of its filled states, over all its element's atoms, and its marks are the means around their 10% and 90% points. Its count includes its share of the bonds, so a formally empty shell has one too.", "Energies are from the valence-band top, and states are counted down to −17 eV. A shell may have gaps between its marks, so its centre is a mean and needn't be a level. Weight in a distant band can pull a mark far out, and the centre too.", "The shares of the highest filled and the lowest empty state are means over any states that are degenerate with them. Those within 0.3 eV can differ, since a flatter band nearby can outweigh that state.", "These states are calculated without spin–orbit coupling, which would split Te 5p.", "The remaining notes are on the crystal's structure and ground state.", "The gap in r²SCAN+rVV10 is typically 20 to 30% too narrow, by our tests.", "With spin–orbit coupling a gap in r²SCAN+rVV10 is usually too narrow, so it needn't be nearer the real one than the gap without."], "caution": "Some of these results are doubtful; see the notes after them.", "structure": {"cell": {"a": 7.452, "b": 12.379, "c": 6.63}, "sites": [["Na", "8j", 0.1456, 0.3646, 0], ["Mg", "4a", 0, 0, 0.25], ["Te", "8j", 0.227, 0.1186, 0]], "relaxed_in": "r²SCAN+rVV10", "starting_structure": "a calculated one, made by putting other elements into a structure from the Materials Project or the Crystallography Open Database and relaxing it with the learned potential PET-OMat"}, "values": {"filled_shells": {"Te 5s": {"electrons_per_atom": 1.8, "centre_eV": -9.77, "lower_mark_eV": -10.1, "upper_mark_eV": -9.0}, "Te 5p": {"electrons_per_atom": 5.3, "centre_eV": -1.23, "lower_mark_eV": -2.7, "upper_mark_eV": -0.3}}, "shares_within_0.3_eV_of_the_valence_band_top_percent": {"Te 5p": 98, "the rest": 2}, "shares_within_0.3_eV_of_the_conduction_band_bottom_percent": {"Te 5s": 17, "Te 5p": 5, "the rest": 78}, "shares_of_the_highest_filled_state_percent": {"Te 5p": 99, "the rest": 1}, "shares_of_the_lowest_empty_state_percent": {"Te 5s": 32, "Te 5p": 2, "the rest": 66}}, "ground_state": {"method": "r²SCAN+rVV10", "program": "our DFT code", "energy_above_hull_meV_per_atom": 15, "magnetic_order": "none"}, "notes_on_the_results": {"notes": ["The rest of the states lies in shells that aren't named, such as most elements' outer s, or in no orbital, as between the atoms. At the conduction-band bottom it is so large that the named shells are a poor description. Most metals' empty p shells aren't projected on, so their neighbours' counts and shares take in part of that weight."]}, "run_times": {"this_property": ["Our DFT code, r²SCAN+rVV10 single point with density of states (10 atoms, 5×5×5 k-mesh, 10×10×10 k-mesh for the density of states): 35 s on 16 vCPUs (Intel Xeon)."]}}